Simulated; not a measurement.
{"formula": "K3BAs2", "space_group": "C2/c", "property": "point defect", "of": {"defect": "Fe on K's site", "site": ["K", "8f", 0.2025, 0.4467, 0.982]}, "method": {"name": "r²SCAN+rVV10 supercell at one k-point, searched from several starting structures in PBEsol, corrected for its size, and set against HSE06's band edges", "program": "VASP 6.6.1, with our DFT code for the band edges and the permittivity, and pydefect 0.10.1 for the correction", "known_error": "Twenty-nine levels of Ti to Cu, nearly all in tetrahedral semiconductors, were 0.2 eV from measured ones on average, but both in gaps of over 3.5 eV were 0.8 too high; formation energies were 0.5 eV off for Schottky and Frenkel pairs, nearly all in halides, and a like calculation of neutral oxygen vacancies was 0.8 eV off."}, "notes": ["Charges from +3 to −1 were calculated, in a supercell of 48 atoms whose images lie 10.5 Å apart. There, at one mean-value k-point, away from Γ, VASP relaxed 35 defect structures with PBEsol, and then, with r²SCAN+rVV10, the best at each charge that the defect held. A relaxation stops, often at its first step in the second functional, once it is predicted to gain under 4 meV more in the first or 8 meV in the second, and that gain is counted. One that runs out of steps may have up to 50 meV left. The size correction (after Kumagai and Oba) uses a static permittivity of 6.6 to 11.4 by axis. Of two sites it is on the one that is lowest at a charge of +1, by 1.26 eV in PBEsol. Its other charges were started only there, and on another site its levels may differ.", "Only the nearest neighbours are listed, so longer bonds may be left out.", "The remaining notes are on the crystal's structure and ground state.", "The gap in r²SCAN+rVV10 is typically 20 to 30% too narrow, by our tests."], "caution": "Some of these results are doubtful; see the notes after them.", "structure": {"cell": {"a": 9.483, "b": 8.987, "c": 9.194, "beta": 111.88}, "sites": [["K", "4e", 0, 0.1475, 0.25], ["K", "8f", 0.2025, 0.4467, 0.982], ["B", "4e", 0, 0.7838, 0.25], ["As", "8f", 0.1324, 0.2214, 0.6424]], "relaxed_in": "r²SCAN+rVV10", "starting_structure": "a calculated one from the Materials Project"}, "values": {"host_band_gap_eV": 2.1, "stable_charges": [1, 0, -1], "transition_levels": [{"charges": "+1/0", "above_valence_band_eV": 0.41, "below_conduction_band_eV": 1.69}, {"charges": "0/-1", "above_valence_band_eV": 1.81, "below_conduction_band_eV": 0.29}], "formation_energy_with_fermi_level_at_valence_band_top_eV": {"+2": 2.98, "+1": 2.68, "0": 3.09, "-1": 4.9}, "formation_energy_with_fermi_level_in_mid_gap_eV": 3.09, "growth_for_these_energies": {"favours_the_defect": "most", "chemical_potentials_from_elements_at_0_K_eV": {"Fe": -0.44, "K": -0.44}, "in_equilibrium_with": ["solid B₆As from the Materials Project", "solid K₅As₄ from the Materials Project", "solid FeB from the Materials Project"]}, "unpaired_electrons": {"+1": 4, "0": 3, "-1": 2}, "capture_of_a_carrier": {"charge_before": 1, "captures": "electron", "zero_phonon_line_eV": 1.69, "relaxation_energy_eV": 0.77, "mean_phonon_energy_meV": 19, "huang_rhys_factor": 40.2, "classical_barrier_to_nonradiative_capture_eV": 0.28, "emission_peak_if_radiative_eV": 0.93, "emission_width_at_300_K_eV": 0.48}}, "ground_state": {"method": "r²SCAN+rVV10", "program": "our DFT code", "energy_above_hull_meV_per_atom": 0, "magnetic_order": "none"}, "notes_on_the_results": {"notes": ["Aligned by the mean electrostatic potential, HSE06's valence-band top lies 0.16 eV below r²SCAN+rVV10's, and its conduction-band bottom 0.14 eV above r²SCAN+rVV10's, whose gap is 1.81 eV with the supercell's settings. Unless it is said below, a deep level stays put while those edges move, so its depth changes by that edge's shift.", "At a charge of +1, with four unpaired electrons and 91% of the atoms' spin on one Fe, it has 2 B at 2.20 to 3.20 Å, 4 As at 2.50 to 2.92 Å and 3 K at 3.56 to 4.28 Å, where K had 2 B at 3.08 to 3.32 Å, 5 As at 3.34 to 3.58 Å and 4 K at 3.48 to 4.21 Å (of which 1 K is now 4.11 Å away and 1 As is now 4.66 Å away), and lies 0.9 Å off the site, and one As atom has moved 1.6 Å towards the defect's site. At a charge of 0, with three unpaired electrons and 93% of the atoms' spin on one Fe, it has 2 B at 2.21 to 2.37 Å, 3 As at 2.44 to 2.85 Å and 3 K at 3.34 to 4.08 Å, where K had 2 B at 3.08 to 3.32 Å, 5 As at 3.34 to 3.58 Å and 4 K at 3.48 to 4.21 Å (of which 1 K is now 3.92 Å away and 2 As are now 3.81 to 4.73 Å away), and lies 0.9 Å off the site, and one As atom has moved 1.6 Å towards the defect's site. At a charge of −1, with two unpaired electrons and 88% of the atoms' spin on one Fe, it has 1 B at 1.96 Å, 3 As at 2.55 Å and 2 K at 3.58 to 3.61 Å, where K had 2 B at 3.08 to 3.32 Å, 5 As at 3.34 to 3.58 Å and 4 K at 3.48 to 4.21 Å (of which 2 K are now 3.72 to 4.64 Å away, 1 B is now 4.81 Å away and 2 As are now 4.84 to 5.40 Å away), and lies 1.6 Å off the site, and one K atom has moved 1.2 Å towards the defect's site.", "At a charge of +1 the defect can capture an electron from the conduction-band bottom, which frees 1.69 eV. The atoms then move, by 11.9 amu^½ Å in mass-weighted distance, and give 0.77 eV to phonons, so the emission peaks at 0.93 eV. Of that relaxation, 0.19 eV is the correction for the cell's size, mostly for the ions' polarisation beyond it. The motion and its forces are only those within the cell. By the forces that set off that motion, the phonons' mean energy is 19 meV, and so the Huang–Rhys factor is 40. That makes the band 0.28 eV wide at half its height in the cold, and 0.48 eV at 300 K. The two states' parabolas cross 0.28 eV up, which is the classical barrier to capture without light. Any error in HSE06's gap passes into these energies. Stiff modes rule the phonons' mean energy, so the Huang–Rhys factor is a lower bound. This isn't the light of a transition within Fe's own d or f shells, which wasn't calculated. In our tests in GaN, this method's emission peaks were 0.15 to 0.9 eV too low.", "At a charge of +3 at least one starting structure didn't settle, or rearranged the whole cell, and is left out. Where Fe has a partly filled d or f shell, its levels are less sure, since r²SCAN misplaces such a shell.", "With the Fermi level at the valence-band top, the formation energy is 3.85 eV at a charge of +3. By these runs that charge is never stable, and in a larger cell the defect may not keep it."]}, "run_times": {"this_property": ["Our DFT code, r²SCAN single point, 2 runs (12 atoms): 8 s (32 k-points) and 21 s (128 k-points) on 4 vCPUs (AMD EPYC).", "Our DFT code, r²SCAN single point with band energies (12 atoms, 32 k-points, bands at 72 k-points): 10 s on 16 vCPUs (AMD EPYC).", "Our DFT code, r²SCAN single point with band energies, 2 runs (12 atoms, 32 k-points): 11 s (bands at 15 k-points) and 15 s (bands at 21 k-points) on 4 vCPUs (AMD EPYC).", "Our DFT code, HSE06 single point with band energies (12 atoms, 45 k-points, bands at 4 k-points): 2.8 min on 16 vCPUs (AMD EPYC).", "Our DFT code, r²SCAN single point with band energies (12 atoms, 75 k-points, bands at 4 k-points): 11 s on 4 vCPUs (AMD EPYC).", "Our DFT code, r²SCAN DFPT Γ-point phonons, permittivity and Born charges with their ground state (12 atoms, 45 k-points, further k-points of its own for the field's response): 36 s on 16 vCPUs (AMD EPYC).", "pydefect, finite-size charge corrections, 37 runs: 2 to 3 s each on 4 vCPUs (AMD EPYC), summing to 87 s.", "Its runs, timed or not, include those on the perfect crystal, and any on an element, but not those behind its hull of competing phases."]}}